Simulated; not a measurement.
{"formula": "Ga2O3", "crystal": "α-Ga2O3", "space_group": "R-3c", "property": "how much a point defect lowers the lattice thermal conductivity", "of": {"defect": "Al on Ga's site", "site": "12c (0, 0, 0.1448)", "charge": 0, "unpaired_electrons": 0, "guest's_distance_from_that_site_in_r²SCAN_Å": 0.06, "masses_amu": {"Al": 27.0, "Ga": 69.7}, "1e20_per_cm3_as_percent_of_the_atoms": 0.097}, "series": ["Defects on Ga's site in α-Ga2O3, at a charge of 0, as scatterers of heat", "Al on Ga's site in α-Ga2O3, at each charge, as a scatterer of heat", "Al on Ga's site in different crystals, at a charge of 0, as a scatterer of heat"], "method": {"programs": "VASP 6.6.1 for the forces, phono3py 4.13 for three-phonon scattering and the Boltzmann equation, FourPhonon 1.3 for four-phonon scattering, and our own scripts for the sum over the three lowest branches, isotope scattering (by Tamura's formula), relaxations, force constants and T-matrix", "steps": ["The defect's spin and starting structure were taken from a separate search of ours in VASP, among several structures. By that search's energies in r²SCAN, set against HSE06's band edges, this is its stable charge for Fermi levels from 0.75 to 4.64 eV above the valence-band top, in a gap of 4.64 eV.", "It was relaxed in r²SCAN in supercells of 80 and 160 sites, and from r²SCAN's structure in HSE06 and in PBEsol in 80, each at that method's own lattice constants. Its distances and stretching constants are given for the large supercell in r²SCAN, and for the small one in the other two.", "In each of those, force constants were calculated for the guest and its first neighbours, and for any far-moved or spin-bearing atoms and their neighbours, by moves of ±0.02 Å, with symmetry used for equivalent atoms. In r²SCAN's small supercell that was done for the nearest 11 atoms, out to about the second neighbours, and every method takes the outer ones' part from there. HSE06 and PBEsol take the change from the small supercell to the large one from r²SCAN. Further out, to about 8 Å, the change in the force constants comes from the defect's strain and the pure crystal's third-order constants.", "Each phonon's rate of scattering is the T-matrix's, which holds to all orders for one defect in an endless crystal (after Mingo and others, 2010). It's averaged over the defect's orientations, multiplied by the concentration, and added to the phonon's other rates. A rate that is given for a frequency is a weighted mean over the phonons within about 12% of it, each scaled to it as the fourth power (or within about 20% and as the square, for the pure crystal's). So near a sharp resonance it can be far from the rate at that very frequency. Mass and bonds interfere, so their separate parts don't add up to the whole. A resonance here is a frequency at which one scattering channel's phase shift rises through an odd multiple of π/2, where that channel scatters as strongly as it can. It may be sharp or very broad, and is counted only if the shift goes on by at least 0.1π before it falls back. The shifts are found with the crystal's spectrum smoothed over about 0.2% of its highest frequency, so a resonance that needs a sharper feature of that spectrum, such as a flat band's edge, isn't counted. In 200 tests on coarser grids of frequencies and wavevectors, 96% gave the same result within 3%. In the others the lowest resonance moved by up to 60%, or was found on only one grid.", "The pure crystal was relaxed in each method, at 0 K and with no thermal expansion. HSE06's was relaxed in r²SCAN with the hybrid's change in the forces and stress added, as found in a supercell of 80 atoms.", "Its harmonic force constants come from moving each atom by ±0.02 Å, in r²SCAN in a supercell of 160 atoms. HSE06's and PBEsol's are those, plus the method's own difference from r²SCAN in 80 atoms. Each supercell has one k-point, away from Γ, and a cutoff of 420 eV. The dipoles' long-range part has VASP's Born charges in PBEsol, and the electronic permittivity in r²SCAN from our DFT code. It's multiplied by 1.05 in HSE06 and 0.90 in PBEsol, as fitted to their distant force constants.", "Its third- and fourth-order constants were fitted to the forces in small, randomly shaken supercells, in r²SCAN and in PBEsol. HSE06 has no fit of its own. It takes r²SCAN's, with the third order multiplied by 0.96, the ratio of the two methods' cubic forces in one shaken supercell.", "The conductivity is the lattice's alone, with three-phonon, four-phonon and natural isotope scattering, and is a mean over directions unless one is named. Relaxation times were summed over a mesh of 2,535 wavevectors, except in the three lowest branches, which our own script summed over 6,000 distinct ones that crowd towards Γ. There the three- and four-phonon rates are interpolated, with the three-phonon ones near Γ calculated on meshes two and four times as fine. For longer waves than were calculated, both are taken to fall as the square of the frequency. What the full solution of the Boltzmann equation adds to the relaxation times' result was taken from a mesh of 441 wavevectors, and the tunnelling between branches was added."], "known_error": "This method missed our pass mark against measurements at 300 K. For 11 impurities that give few free carriers, r²SCAN's added thermal resistivity is typically off by a factor of 1.6, either way, where the mark was 1.5. The worst three are off by 2.5 to 3, and the conductivity itself typically by 22%. Of 21 pairs of their samples that differ clearly, 15 are in the right order. A twelfth impurity gave no result. No oxide is in that check. The change in the force constants is cut off beyond the nearest atoms, in every method alike. Against r²SCAN's own forces for a frozen sound wave, on ten dopants, that put the bonds' part of the scattering off by about 10% in the middle of the acoustic band, and by a typical factor of 1.5 (2.7 at worst) at the lowest frequencies tested, either way. Against published calculations of 12 defects, r²SCAN's added resistivity is within 40% for nine. For three shallow dopants it's about two to four times smaller than theirs, which we haven't explained."}, "results": {"r²SCAN": {"mean_conductivity_at_300_K_W_per_m_K": {"pure": 16.2, "1e17 per cm³": 16.2, "1e18 per cm³": 16.2, "1e19 per cm³": 16.1, "1e20 per cm³": 15.7, "1e21 per cm³": 13.4}, "defects_per_cm3_that_lower_it_by": {"a tenth": 4.6e+20, "half": "over 1e21"}, "with_1e20_defects_per_cm3": {"fall_at_300_K_percent": 2.7, "added_thermal_resistivity_at_300_K_m_K_per_kW": 1.7, "conductivity_at_300_K_with_part_of_the_scattering_W_per_m_K": {"the change of mass alone": 15.8, "the change of the bonds alone": 16.1}, "other_conductivities_W_per_m_K": {"across c, at 300 K": {"pure": 16.4, "with_defects": 16.0}, "along c, at 300 K": {"pure": 15.7, "with_defects": 15.3}, "at 200 K": {"pure": 28.0, "with_defects": 26.7}, "at 400 K": {"pure": 11.6, "with_defects": 11.3}, "at 600 K": {"pure": 7.45, "with_defects": 7.37}, "with boundaries that limit free paths to 20 nm, at 300 K": {"pure": 5.98, "with_defects": 5.78}, "with boundaries that limit free paths to 100 nm, at 300 K": {"pure": 9.24, "with_defects": 8.9}, "with boundaries that limit free paths to 1000 nm, at 300 K": {"pure": 13.1, "with_defects": 12.7}}, "below_which_half_of_the_heat_is_carried_by_relaxation_times_at_300_K": {"frequency_THz": {"pure": 2.6}, "free_path_nm": {"pure": 65}}, "mean_scattering_rates_of_phonons_at_300_K_per_ns": {"1.5 THz": {"by_the_defects": 0.11, "by_their_mass_alone": 0.085, "by_their_bonds_alone": 0.022, "in_the_pure_crystal": 40}, "2 THz": {"by_the_defects": 0.38, "by_their_mass_alone": 0.28, "by_their_bonds_alone": 0.1, "in_the_pure_crystal": 70}, "3 THz": {"by_the_defects": 2.6, "by_their_mass_alone": 1.5, "by_their_bonds_alone": 1.1, "in_the_pure_crystal": 180}, "4 THz": {"by_the_defects": 15, "by_their_mass_alone": 7.8, "by_their_bonds_alone": 7.2, "in_the_pure_crystal": 370}, "6 THz": {"by_the_defects": 48, "by_their_mass_alone": 34, "by_their_bonds_alone": 5.3, "in_the_pure_crystal": 420}, "8 THz": {"by_the_defects": 53, "by_their_mass_alone": 45, "by_their_bonds_alone": 6.2, "in_the_pure_crystal": 850}}}, "lowest_resonance": "none up to 8.6 THz, below which over 90% of the pure crystal's heat is carried", "the_guest's_neighbours": [{"to": "3 O", "distance_Å": 1.88, "stretching_constant_eV_per_Å2": 4.9}, {"to": "3 O", "distance_Å": 1.99, "stretching_constant_eV_per_Å2": 1.0}], "Ga's_neighbours_in_the_pure_crystal": [{"to": "3 O", "distance_Å": 1.93, "stretching_constant_eV_per_Å2": 6.8}, {"to": "3 O", "distance_Å": 2.07, "stretching_constant_eV_per_Å2": 1.5}], "principal_stiffnesses_against_moving_that_atom_alone_eV_per_Å2": {"Al": [16.3, 18.6, 18.6], "Ga in the pure crystal": [15.2, 19.5, 19.5]}}, "HSE06": {"mean_conductivity_at_300_K_W_per_m_K": {"pure": 14.6, "1e17 per cm³": 14.6, "1e18 per cm³": 14.6, "1e19 per cm³": 14.5, "1e20 per cm³": 14.2, "1e21 per cm³": 12.2}, "defects_per_cm3_that_lower_it_by": {"a tenth": 5.1e+20, "half": "over 1e21"}, "with_1e20_defects_per_cm3": {"fall_at_300_K_percent": 2.5, "added_thermal_resistivity_at_300_K_m_K_per_kW": 1.7, "conductivity_at_300_K_with_part_of_the_scattering_W_per_m_K": {"the change of mass alone": 14.3, "the change of the bonds alone": 14.5}, "other_conductivities_W_per_m_K": {"across c, at 300 K": {"pure": 14.7, "with_defects": 14.3}, "along c, at 300 K": {"pure": 14.4, "with_defects": 14.0}, "at 200 K": {"pure": 24.8, "with_defects": 23.8}, "at 400 K": {"pure": 10.4, "with_defects": 10.3}, "at 600 K": {"pure": 6.83, "with_defects": 6.76}, "with boundaries that limit free paths to 20 nm, at 300 K": {"pure": 5.68, "with_defects": 5.51}, "with boundaries that limit free paths to 100 nm, at 300 K": {"pure": 8.57, "with_defects": 8.29}, "with boundaries that limit free paths to 1000 nm, at 300 K": {"pure": 11.9, "with_defects": 11.6}}, "below_which_half_of_the_heat_is_carried_by_relaxation_times_at_300_K": {"frequency_THz": {"pure": 2.6}, "free_path_nm": {"pure": 58}}, "mean_scattering_rates_of_phonons_at_300_K_per_ns": {"1.5 THz": {"by_the_defects": 0.12, "by_their_mass_alone": 0.089, "by_their_bonds_alone": 0.028, "in_the_pure_crystal": 47}, "2 THz": {"by_the_defects": 0.42, "by_their_mass_alone": 0.29, "by_their_bonds_alone": 0.13, "in_the_pure_crystal": 82}, "3 THz": {"by_the_defects": 2.9, "by_their_mass_alone": 1.6, "by_their_bonds_alone": 1.5, "in_the_pure_crystal": 220}, "4 THz": {"by_the_defects": 15, "by_their_mass_alone": 8.1, "by_their_bonds_alone": 7.4, "in_the_pure_crystal": 420}, "6 THz": {"by_the_defects": 47, "by_their_mass_alone": 33, "by_their_bonds_alone": 5.3, "in_the_pure_crystal": 470}, "8 THz": {"by_the_defects": 52, "by_their_mass_alone": 43, "by_their_bonds_alone": 7.3, "in_the_pure_crystal": 980}}}, "lowest_resonance": {"frequency_THz": 8.7}, "the_guest's_neighbours": [{"to": "3 O", "distance_Å": 1.88, "stretching_constant_eV_per_Å2": 4.6}, {"to": "3 O", "distance_Å": 1.99, "stretching_constant_eV_per_Å2": 0.8}], "Ga's_neighbours_in_the_pure_crystal": [{"to": "3 O", "distance_Å": 1.92, "stretching_constant_eV_per_Å2": 6.3}, {"to": "3 O", "distance_Å": 2.08, "stretching_constant_eV_per_Å2": 1.1}], "principal_stiffnesses_against_moving_that_atom_alone_eV_per_Å2": {"Al": [16.1, 18.5, 18.5], "Ga in the pure crystal": [14.7, 19.1, 19.1]}}, "PBEsol": {"mean_conductivity_at_300_K_W_per_m_K": {"pure": 15.1, "1e17 per cm³": 15.1, "1e18 per cm³": 15.1, "1e19 per cm³": 15.0, "1e20 per cm³": 14.7, "1e21 per cm³": 12.5}, "defects_per_cm3_that_lower_it_by": {"a tenth": 4.6e+20, "half": "over 1e21"}, "with_1e20_defects_per_cm3": {"fall_at_300_K_percent": 2.7, "added_thermal_resistivity_at_300_K_m_K_per_kW": 1.8, "conductivity_at_300_K_with_part_of_the_scattering_W_per_m_K": {"the change of mass alone": 14.8, "the change of the bonds alone": 15.0}, "other_conductivities_W_per_m_K": {"across c, at 300 K": {"pure": 15.4, "with_defects": 15.0}, "along c, at 300 K": {"pure": 14.4, "with_defects": 14.0}, "at 200 K": {"pure": 26.0, "with_defects": 24.8}, "at 400 K": {"pure": 10.8, "with_defects": 10.6}, "at 600 K": {"pure": 6.99, "with_defects": 6.91}, "with boundaries that limit free paths to 20 nm, at 300 K": {"pure": 5.72, "with_defects": 5.53}, "with boundaries that limit free paths to 100 nm, at 300 K": {"pure": 8.75, "with_defects": 8.43}, "with boundaries that limit free paths to 1000 nm, at 300 K": {"pure": 12.3, "with_defects": 11.9}}, "below_which_half_of_the_heat_is_carried_by_relaxation_times_at_300_K": {"frequency_THz": {"pure": 2.5}, "free_path_nm": {"pure": 62}}, "mean_scattering_rates_of_phonons_at_300_K_per_ns": {"1.5 THz": {"by_the_defects": 0.13, "by_their_mass_alone": 0.098, "by_their_bonds_alone": 0.031, "in_the_pure_crystal": 43}, "2 THz": {"by_the_defects": 0.46, "by_their_mass_alone": 0.32, "by_their_bonds_alone": 0.14, "in_the_pure_crystal": 75}, "3 THz": {"by_the_defects": 3.2, "by_their_mass_alone": 1.8, "by_their_bonds_alone": 1.4, "in_the_pure_crystal": 200}, "4 THz": {"by_the_defects": 15, "by_their_mass_alone": 9.3, "by_their_bonds_alone": 6.9, "in_the_pure_crystal": 380}, "6 THz": {"by_the_defects": 46, "by_their_mass_alone": 34, "by_their_bonds_alone": 5.5, "in_the_pure_crystal": 420}, "8 THz": {"by_the_defects": 48, "by_their_mass_alone": 40, "by_their_bonds_alone": 8.7, "in_the_pure_crystal": 940}}}, "lowest_resonance": "none up to 8.4 THz, below which over 90% of the pure crystal's heat is carried", "the_guest's_neighbours": [{"to": "3 O", "distance_Å": 1.89, "stretching_constant_eV_per_Å2": 4.7}, {"to": "3 O", "distance_Å": 1.99, "stretching_constant_eV_per_Å2": 1.3}], "Ga's_neighbours_in_the_pure_crystal": [{"to": "3 O", "distance_Å": 1.93, "stretching_constant_eV_per_Å2": 6.1}, {"to": "3 O", "distance_Å": 2.08, "stretching_constant_eV_per_Å2": 1.3}], "principal_stiffnesses_against_moving_that_atom_alone_eV_per_Å2": {"Al": [15.5, 17.7, 17.7], "Ga in the pure crystal": [13.8, 18.0, 18.0]}}}, "agreement": "At 300 K, 1e20 of these defects per cm³ lower the mean conductivity by 2.7% in r²SCAN, 2.5% in HSE06 and 2.7% in PBEsol. So the methods agree closely on the added resistivity, whose largest value is 1.07 times the smallest. Beside that of the Ga that it replaces, the guest's mean stiffness is 1% lower in r²SCAN, the same in HSE06 and 2% higher in PBEsol. In every method the change of mass alone scatters more than that of the bonds. The lowest resonance is at 8.7 THz in HSE06, but r²SCAN and PBEsol have none in the range that was searched.", "structure": {"host": {"cell_in_Å": {"r²SCAN": {"a": 4.996, "c": 13.465}, "HSE06": {"a": 4.986, "c": 13.454}, "PBEsol": {"a": 5.004, "c": 13.452}}, "sites_in_r²SCAN": [["Ga", "12c", 0.0, 0.0, 0.1448], ["O", "18e", 0.3033, 0.0, 0.25]], "starting_structure": "a measured one from the Crystallography Open Database"}, "the_guest's_place_in_r²SCAN_as_fractions_of_the_cell": [0.0, 0.0, 0.149], "nearby_atoms_in_r²SCAN_in_Å_from_the_guest_with_x_along_a_and_y_in_the_plane_of_a_and_b": [["Al", 0.0, 0.0, 0.0], ["O", 0.94, 1.38, -0.86], ["O", -1.67, 0.13, -0.86], ["O", 0.73, -1.51, -0.86], ["O", 1.48, -0.02, 1.33], ["O", -0.73, 1.29, 1.33], ["O", -0.76, -1.28, 1.33], ["Ga", 0.0, 0.0, 2.79], ["Ga", -2.48, 1.44, 0.53], ["Ga", 0.0, -2.87, 0.53], ["Ga", 2.49, 1.43, 0.53]]}, "notes": {"on all the methods": ["These values are for this defect alone, spread at random, with no clusters or precipitates. The higher concentrations may be far more than the crystal can dissolve.", "Spin–orbit coupling is left out.", "In r²SCAN, the added resistivity at 1e20 per cm³ changes by 1.1% without the finest mesh of wavevectors, by relaxation times, and by 1.5% if the second neighbours' own force constants come from the strain alone.", "One of the pure crystal's shear moduli can be found from its long waves in two ways, which elasticity requires to agree. As speeds of sound, they differ by 13% in r²SCAN, probably from errors in the supercell's most distant force constants. ", "The pure crystal's own force constants and scattering rates were calculated once beforehand, in 842 core-hours, which the runs below leave out."]}, "run_times": ["r²SCAN relaxation in VASP (80 atoms): 613 s on 16 vCPUs (AMD EPYC).", "r²SCAN force constants in VASP, 2 runs (80 atoms): 1,113 to 3,736 s each on 16 vCPUs (Intel Xeon).", "the change in the force constants, and the supercell's stability, 4 runs: 1 to 3 s each on 4 vCPUs (AMD EPYC, Intel Xeon).", "r²SCAN relaxation in VASP (160 atoms): 926 s on 32 vCPUs (Intel Xeon).", "r²SCAN force constants in VASP, 3 runs (160 atoms): 1,645 to 2,642 s each on 32 vCPUs (AMD EPYC, Intel Xeon).", "the T-matrix, and the Boltzmann equation in phono3py, 3 runs: 209 to 246 s each on 16 vCPUs (AMD EPYC).", "the scattering's phase shifts, for any resonances, 3 runs: 52 to 58 s each on 16 vCPUs (AMD EPYC).", "HSE06 relaxation in VASP (80 atoms): 646 s on 32 vCPUs (AMD EPYC).", "HSE06 force constants in VASP, 3 runs (80 atoms): 1,853 to 3,569 s each on 32 vCPUs (AMD EPYC, Intel Xeon).", "PBEsol relaxation in VASP (80 atoms): 272 s on 16 vCPUs (Intel Xeon).", "PBEsol force constants in VASP (80 atoms): 1,518 s on 16 vCPUs (AMD EPYC)."]}